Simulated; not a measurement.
{"formula": "KNbI3Cl3", "space_group": "R3m", "property": "refractive index and optical absorption", "method": {"name": "r²SCAN+rVV10 by independent particles, moved to HSE06's gap, without excitons, local fields, phonons or spin–orbit coupling", "program": "dft", "known_error": "In our tests on 54 crystals with direct gaps over 1.2 eV, it missed the refractive index measured below the gap by 3% on average, while Abbe numbers were about a quarter too high, and absorption near the edge was often only half the measured."}, "notes": ["If p, d or f levels of I form a band edge, spin–orbit coupling mixes them, which can brighten a weak or forbidden transition, though not one that parity forbids, and can shrink the spread between polarisations.", "The onsets share the error of HSE06's gap. We have no test on such crystals, and in our tests on other compounds of early transition metals HSE06 was usually wider than the measured gap, mostly an edge of absorption, by 0.4 to 1.0 eV.", "The remaining notes are on the crystal's structure and ground state.", "With spin–orbit coupling a gap in r²SCAN+rVV10 is usually too narrow, so it needn't be nearer the real one than the gap without."], "caution": "Some of these results are doubtful; see the notes after them.", "structure": {"cell": {"a": 7.779, "c": 17.667}, "sites": [["K", "3a", 0, 0, 0], ["Nb", "3a", 0, 0, 0.2361], ["I", "9b", 0.1659, 0.8341, 0.3271], ["Cl", "9b", 0.1887, 0.8113, 0.8264]], "relaxed_in": "r²SCAN+rVV10", "starting_structure": "a calculated one, made by putting other elements into a structure from the Materials Project or the Crystallography Open Database and relaxing it with the learned potential PET-OMat"}, "values": {"refractive_index_at_long_wavelengths": 2.34, "electronic_permittivity": 5.46, "refractive_index_at_589_nm": 1.95, "refractive_index_at_589_nm_by_polarisation": {"across c": 1.53, "along c": 2.79}, "birefringence_at_long_wavelengths": 0.187, "birefringence_at_589_nm": 1.254, "abbe_number": null, "onset_of_direct_absorption_at_1_per_μm_eV": 1.45, "onset_above_band_gap_eV": 0.01, "onset_of_direct_absorption_at_10_per_μm_eV": 1.52, "direct_absorption_at_589_nm_per_μm": 19, "efficiency_of_an_ideal_solar_cell_0.5_μm_thick_by_direct_absorption_percent": 32.4}, "ground_state": {"method": "r²SCAN+rVV10", "program": "dft", "energy_above_hull_meV_per_atom": 74, "magnetic_order": "none"}, "notes_on_the_results": {"notes": ["Every transition is moved up by 0.53 eV, which makes the least direct gap 1.44 eV, as in HSE06. That is also its band gap.", "The transition across r²SCAN+rVV10's least direct gap, at Γ, is weak: its Kane energy 2|p|²/m is 0.14 eV, as a mean over polarisations (0.21 across c and 0.00 along c). Several states lie at each end, and the Kane energy is summed over those at one end. The first transition at that point whose mean Kane energy is 1 eV or more lies 1.03 eV higher. But absorption is strong just above that gap, so the transition across the least direct gap doesn't describe the edge.", "Some polarisation reaches 1 per μm at 1.45 eV, and at 1.64 eV all of them do, a spread of 0.20 eV. By axis, it is first reached at 1.45 eV across c and 1.64 eV along c.", "Up to 8 eV, the mean ε₂, smoothed by 0.1 eV, has 5 peaks, of which the lowest in energy and the most prominent are 5.1 at 1.9 eV, 6.5 at 2.6 eV, 2.0 at 3.4 eV and 3.9 at 5.6 eV.", "Light of 589 nm lies above the direct gap, so the index there is the real part of a complex one, which we haven't tested and which can change fast with the wavelength. The mean index doesn't rise from 656 nm to 486, where it is 2.63 and 2.50, so it has no Abbe number.", "The mean indices, the absorption, its onsets and the efficiency are from n and k averaged over the three principal polarisations, whose permittivities are the eigenvalues of the complex tensor. The electronic permittivity is the mean of those eigenvalues in the static limit, and so needn't be the mean index squared. At 589 nm the three polarisations have indices of 1.53, 1.53 and 2.79, and coefficients 4πk/λ of 26, 26 and 4.2 per μm. Where the polarisations differ much, a real film or powder can be far from their mean, depending on its grains' size and orientation.", "Sunlight (AM1.5G) offers 31.2 mA/cm² above the band gap of 1.44 eV, of which a film 500 nm thick on a mirror, with no reflection at its front, absorbs 30.8. With only the radiative loss of a perfect absorber with that gap, a film's efficiency would be 32.4%.", "Spin–orbit coupling, which is left out, narrows the least direct gap by 0.26 eV, and may move the onsets by as much.", "The remaining notes are on the crystal's structure and ground state.", "The crystal's relaxation moved far from the starting structure.", "At its size, the gap in r²SCAN+rVV10 is typically 20 to 40% too narrow, by our tests, and can be under half the real one."]}, "run_times": {"this_property": ["HSE06 single point (8 atoms, 4×4×4 k-mesh): 33 s on 16 vCPUs (Intel Xeon).", "r²SCAN+rVV10 single point with independent-particle optics (8 atoms, 5×5×5 k-mesh, 105 bands, k·p interpolation between the k-points): 73 s on 4 vCPUs (Intel Xeon).", "r²SCAN+rVV10 single point with independent-particle optics (8 atoms, 5×5×5 k-mesh, 1 k-point for the optics, 20 empty bands): 58 s on 4 vCPUs (Intel Xeon).", "Together these used 18 vCPU-minutes."]}}